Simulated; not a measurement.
{"formula": "Sr2BN2I", "space_group": "P2_1/m", "property": "spin–orbit splittings at the band edges", "method": {"name": "r²SCAN with spin–orbit coupling", "program": "dft", "known_error": "In our tests on 11 semiconductors with no atom heavier than tellurium, r²SCAN's split-off energies were typically 5% under the measured ones (in Carrier and Wei, arXiv:cond-mat/0403409), while its gaps are usually too narrow, and its spin splittings have had only one test against measurement (Sakano et al., arXiv:1205.3005)."}, "notes": ["The bands, and so the gap, were made self-consistent with spin–orbit coupling, with no atom moved.", "The crystal has an inversion, which with time reversal keeps every level twofold, so no band's spins are split.", "Coordinates of k are in the reciprocal axes of the conventional cell.", "The remaining notes are on the crystal's structure and ground state.", "The gap in r²SCAN is typically 20 to 30% too narrow, by our tests."], "structure": {"cell": {"a": 10.323, "b": 4.225, "c": 13.294, "beta": 91.24}, "sites": [["Sr", "2e", 0.0756, 0.25, 0.4038], ["Sr", "2e", 0.1944, 0.25, 0.8842], ["Sr", "2e", 0.6044, 0.25, 0.3259], ["Sr", "2e", 0.6483, 0.25, 0.8699], ["B", "2e", 0.1613, 0.25, 0.6474], ["B", "2e", 0.5836, 0.25, 0.1043], ["N", "2e", 0.053, 0.25, 0.5904], ["N", "2e", 0.2694, 0.25, 0.7056], ["N", "2e", 0.4776, 0.25, 0.1606], ["N", "2e", 0.6955, 0.25, 0.0549], ["I", "2e", 0.0792, 0.25, 0.1419], ["I", "2e", 0.6529, 0.25, 0.5966]], "relaxed_in": "r²SCAN", "starting_structure": "a measured one from the Crystallography Open Database"}, "values": {"r²SCAN_gap_without_the_coupling_eV": 3.03, "r²SCAN_gap_with_the_coupling_eV": 3.03, "valence_top_at": "zone-boundary point k = (0.5, 0.5, −0.5)", "conduction_bottom_at": "Γ", "valence_spin_splitting_meV": 0, "valence_spin_splitting_coefficient_α_eV_Å": 0, "conduction_spin_splitting_meV": 0, "conduction_spin_splitting_coefficient_α_eV_Å": 0}, "ground_state": {"method": "r²SCAN", "program": "dft", "energy_above_hull_meV_per_atom": 0, "magnetic_order": "none"}, "notes_on_the_results": {"notes": ["Without the coupling, neither edge is a threefold level that lies clear of the other bands, so no split-off energy is given."]}, "run_times": {"this_property": ["r²SCAN+SOC single point with band energies (24 atoms, 20 k-points, with a search for the band edges over many further k-points): 34 s on 16 vCPUs (AMD EPYC)."]}}